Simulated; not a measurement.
{"formula": "Y2CoCu3Ga4", "space_group": "P-4m2", "property": "magnetic moments under pressure", "method": {"name": "r²SCAN, from cells of slightly less and more volume with the shape and atoms relaxed, at 0 K", "program": "dft", "known_error": "In our tests of r²SCAN on three strongly magnetic metals, the net moment's fall with pressure was within 12% of the measured one in two of them, but three times too small in YFe₂, and in 29 crystals whose d ln m/d ln V was 1 or more, another meta-GGA found no magnetic order in half, and typically differed by a factor of two in the rest."}, "notes": ["The remaining notes are on the crystal's structure and ground state.", "r²SCAN puts the magnetic metals Cr, Fe and Co too low in energy beside many of their compounds, so one that has been made can seem unstable, most of all where that element is among its competing phases.", "r²SCAN can give a metal moments that are too large, or that the real one lacks, and can choose the wrong order."], "values": {"log_moment_slope_with_log_volume": 0.87, "hydrostatic_bulk_modulus_GPa": 104}, "structure": {"cell": {"a": 4.081, "c": 10.025}, "sites": [["Y", "2g", 0, 0.5, 0.243], ["Co", "1a", 0, 0, 0], ["Cu", "1b", 0.5, 0.5, 0], ["Cu", "2g", 0, 0.5, 0.6359], ["Ga", "1c", 0.5, 0.5, 0.5], ["Ga", "1d", 0, 0, 0.5], ["Ga", "2g", 0, 0.5, 0.8736]], "relaxed_in": "r²SCAN", "starting_structure": "a calculated one from the Alexandria database"}, "ground_state": {"method": "r²SCAN", "program": "dft", "energy_above_hull_meV_per_atom": 19, "magnetic_order": "antiferromagnetic"}, "notes_on_the_results": {"notes": ["With 2% less and more volume (steps of 0.02 in ln V), and the shape and atoms relaxed, in the same magnetic order, the pressure changes by +2.16 and −1.98 GPa, which is a bulk modulus of 104 GPa. Each 1% of volume changes a by 0.37% and c by 0.25%.", "The integral of the spin density's size, which is 0.21 μB per atom, changes by −1.82% when squeezed and by +1.66% when stretched, so d ln m/d ln V is 0.87."]}, "run_times": {"this_property": ["r²SCAN relaxation in a fixed cell, 7 runs (20 atoms, 294 k-points, spin-polarised): from 70 s (1 step) to 2.9 min (3 steps) on 16 vCPUs, summing to 12 min."]}}